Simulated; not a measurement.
{"formula": "Ba3LaAl2O8", "space_group": "P2/c", "property": "orbital make-up of the electronic states", "method": {"name": "r²SCAN, with Löwdin's projections of the states", "program": "our DFT code", "known_error": "In our tests on 61 crystals, our DFT code and VASP agreed within 0.05 eV on a centre and 1 point on a share nine times in ten, but another choice of orbitals often changes a share by 10 to 60% of itself, and typically moves a centre by 0.1 eV, or by 0.3 for an early metal's d and 0.7 for a metal's p."}, "notes": ["Our DFT code projects the states on free atoms' orbitals, made orthogonal by Löwdin's method, and our own script averages over energy, so counts and shares are approximate.", "A shell's centre is the mean energy of the middle 80% of its filled states, over all its element's atoms, and its marks are the means around their 10% and 90% points. Its count includes its share of the bonds, so a formally empty shell has one too.", "What a shell has below the lowest energy that is counted, as in the 2s bands of N, O and F, is left out, so its count can be short.", "Energies are from the valence-band top, and states are counted down to −12 eV, or −17 for Ba 5p. A shell may have gaps between its marks, so its centre is a mean and needn't be a level. Weight in a distant band can pull a mark far out, and the centre too.", "The shares of the highest filled and the lowest empty state are means over any states that are degenerate with them. Those within 0.3 eV can differ, since a flatter band nearby can outweigh that state.", "The rest of the states lies in shells that aren't named, such as most elements' outer s, or in no orbital, as between the atoms. Most metals' empty p shells aren't projected on, so their neighbours' counts and shares take in part of that weight.", "The empty d shell of Ba is projected on for the shares, and not for the counts.", "The d shells of Ba and La are wide enough to take in part of the neighbours' states, so their weight in the filled states can be too high.", "The f shell of La is empty in the free atom, so its count is mixed in from other states, and its weight in the filled states depends much on the projection.", "These states are calculated without spin–orbit coupling, which would split Ba 5p.", "The remaining notes are on the crystal's structure and ground state.", "Where the moments lie on non-metals, the gap in r²SCAN can be far narrower than a hybrid functional's.", "r²SCAN can choose the wrong magnetic order, or give one to a crystal that really has none."], "caution": "The crystal's structure or ground state is in some doubt; see the notes after the results.", "structure": {"cell": {"a": 7.529, "b": 5.969, "c": 10.463, "beta": 94.73}, "sites": [["Ba", "2e", 0, 0.2185, 0.25], ["Ba", "4g", 0.3236, 0.2483, 0.5797], ["La", "2f", 0.5, 0.2524, 0.25], ["Al", "4g", 0.2222, 0.2515, 0.9131], ["O", "4g", 0.0057, 0.2067, 0.6369], ["O", "4g", 0.2583, 0.2564, 0.0817], ["O", "4g", 0.3119, 0.4995, 0.3556], ["O", "4g", 0.3447, 0.0251, 0.8565]], "relaxed_in": "r²SCAN", "starting_structure": "a calculated one from the Alexandria database"}, "values": {"filled_shells": {"Ba 5p": {"electrons_per_atom": 5.9, "centre_eV": -10.6, "lower_mark_eV": -10.9, "upper_mark_eV": -10.0}, "La 5d": {"electrons_per_atom": 1.3, "centre_eV": -2.04, "lower_mark_eV": -5.7, "upper_mark_eV": -0.8}, "La 4f": {"electrons_per_atom": 0.3, "centre_eV": -1.04, "lower_mark_eV": -2.5, "upper_mark_eV": -0.3}, "Al 3p": {"electrons_per_atom": 0.7, "centre_eV": -2.24, "lower_mark_eV": -5.2, "upper_mark_eV": -1.3}, "O 2p": {"electrons_per_atom": 5.1, "centre_eV": -1.3, "lower_mark_eV": -3.0, "upper_mark_eV": -0.3}}, "shares_within_0.3_eV_of_the_valence_band_top_percent": {"O 2p": 93, "Ba 5d": 2, "La 4f": 1, "the rest": 3}, "shares_within_0.3_eV_of_the_conduction_band_bottom_percent": {"O 2p": 89, "Ba 5d": 5, "Al 3p": 2, "the rest": 5}, "shares_of_the_highest_filled_state_percent": {"O 2p": 95, "Ba 5d": 1, "La 4f": 1, "the rest": 3}, "shares_of_the_lowest_empty_state_percent": {"O 2p": 87, "Ba 5d": 5, "Al 3p": 2, "La 5d": 1, "the rest": 5}}, "ground_state": {"method": "r²SCAN", "program": "our DFT code", "energy_above_hull_meV_per_atom": 87, "magnetic_order": "antiferromagnetic", "kind_of_order_is_decided_in_this_method": false}, "notes_on_the_results": {"notes": ["The highest energy at which Ba 5p holds most of the states is −10.32 eV, and the next band begins 6.30 eV above that.", "The remaining notes are on the crystal's structure and ground state.", "The crystal's relaxation began in space group P-3m1 with 14 atoms in the primitive cell, and didn't keep that symmetry.", "The magnetic order is undecided, since the lowest states are too close to rank with confidence.", "The gap depends on the order: in r²SCAN and on the same k-points, another state, with a net moment of 1.0 μB per formula unit, has a gap that is 0.11 eV narrower."]}, "run_times": {"this_property": ["Our DFT code, r²SCAN single point with density of states, 2 runs (56 atoms, 3×3×3 k-mesh, 6×6×6 k-mesh for the density of states, spin-polarised): 29 to 36 min each on 16 vCPUs (Intel Xeon).", "Of these, the runs added for the analysis of the shells (methods run: r²SCAN) used 9.7 vCPU-hours.", "Of these, the runs added for the analysis of the band edges (methods run: r²SCAN) used 7.7 vCPU-hours.", "A calculation may also rest on runs that weren't added for it."]}}